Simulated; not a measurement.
{"formula": "VMoZn4", "space_group": "F-43m", "property": "plasma frequency and Fermi velocity", "method": {"name": "r²SCAN", "program": "The DFT code and BoltzTraP2 26.3.1", "known_error": "In our tests on 28 metals, its plasma frequencies missed the measured ones by 13% in the median and were mostly too high, most of all in the magnets Fe and FeSn, at 1.7 and 2.6 times the measured."}, "notes": ["BoltzTraP2 interpolated the bands from 104 irreducible k-points. The sums over the Fermi surface are at 300 K, without spin–orbit coupling. The plasma frequency is Drude's, unscreened. All electrons are taken to have one mean free path λ, which isn't calculated. Correlations that make electrons heavier are left out.", "These are the figures of the magnetic order that is given, and can change much with that order.", "The remaining notes are on the crystal's structure and ground state.", "r²SCAN can give a metal moments that are too large, or that the real one lacks, and can choose the wrong order."], "values": {"plasma_frequency_eV": 2.94, "rms_fermi_velocity_1e5_m_per_s": 3.5, "resistivity_times_mean_free_path_1e-16_ohm_m2": 22.1, "spin_polarisation_of_current_percent": 5}, "structure": {"cell": {"a": 6.932}, "sites": [["V", "4a", 0, 0, 0], ["Mo", "4c", 0.25, 0.25, 0.25], ["Zn", "16e", 0.625, 0.625, 0.625]], "relaxed_in": "r²SCAN", "starting_structure": "a calculated one from the Alexandria database"}, "ground_state": {"method": "r²SCAN", "program": "dft", "energy_above_hull_meV_per_atom": 46, "magnetic_order": "ferrimagnetic"}, "notes_on_the_results": {"notes": ["The mean plasma frequency is 2.03 eV for the spin of the positive moments and 2.13 eV for the spin of the negative moments, which add in squares. In these sums the two spins have 0.21 and 0.17 states per eV and atom, with root-mean-square velocities of 3.25 and 3.79 × 10⁵ m/s. With one relaxation time, the current's spin polarisation is 5%, in favour of the spin of the negative moments."]}, "run_times": {"this_property": ["r²SCAN single point with band energies, 2 runs (6 atoms, 1,024 k-points, spin-polarised): 17 s (bands at 45 k-points) and 38 s (bands at 104 k-points) on 4 vCPUs.", "r²SCAN single point with band energies (6 atoms, 1,024 k-points, bands at 320 k-points, spin-polarised): 16 s on 16 vCPUs (AMD EPYC).", "BoltzTraP2, band interpolation and Boltzmann transport, 2 runs (6 atoms, 4 bands): 4 s (45 irreducible k-points) and 4 s (104 irreducible k-points) on 4 vCPUs (AMD EPYC).", "Together these used 8.5 vCPU-minutes."]}}